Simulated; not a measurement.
{"material": "amorphous Al₁O₀.₃₃N₀.₇₈ on 4H-SiC", "family": "amorphous insulators on GaN and silicon carbide", "design": {"channel": "4H-SiC", "host": "Al", "guest": null, "share": 0.4, "nitrogen": 0.7}, "what": "one periodic stack of partly crystallised Al₁O₀.₃₃N₀.₇₈ and 4H-SiC(0001), with two interfaces", "formula": "Al63C120H24N55O24Si120", "method": "Quenched from the melt with the learned potential PET-MAD, and partly relaxed in r²SCAN with the channel's inner planes held. The barriers use this stack's line-up, HSE06 edges for the channel, and dielectric-dependent PBE0 edges for the vibrating glass. The channel is two mirrored halves, whose backs are capped with hydrogen and face each other across a gap.", "check_against_measurements": {"summary": "Barriers for holes were compared with 18 photoemission values from three groups, mostly of simple oxides on GaN. A change of insulator within one group's values was 0.63 eV off, against 1.03 eV for predicting no change, but among the metal oxides alone it was hardly better than predicting no change. Barriers for electrons failed the same check (1.6 eV off, no better than no change), and oxynitrides, the interface's own dipole and the other properties are unchecked.", "properties": {"barrier for holes": {"bar": "missed, with an error in a change of 0.63 eV, where 0.5 was allowed and predicting no change gives 1.03", "least_change_taken_as_resolved": "0.65 eV"}}, "failed": {"barrier for electrons": "an error in a change of 1.63 eV, against a bar of 0.50 and 1.60 for predicting no change"}}, "known_limit": "Against 12 measured cases on GaN and SiC, ten of this method's conduction edges were within about 0.8 eV, as often high as low. MgO's was about 3 eV too low, and that of an oxide of Al and Ti 1.5 eV too high. So a change in the barrier for electrons between insulators was no better than predicting none.", "caveats": ["By our own rule, a cell is partly crystallised if its cations' strongest Bragg peak is over half a perfect crystal's. Glassy ones have 0.15 to 0.4 of it, and some lie between.", "The hybrid's gaps of these glasses can miss those of real films by about 2 eV either way. Silica's is 9.9 eV against a measured 8.9 (Afanas'ev and Stesmans, 2000), and MgO's barriers on GaN are 2.3 eV for holes and 0.1 for electrons, against a measured 1.2 and 2.8 (Supardan and colleagues, 2019)."], "quench_ps": 13.8, "partly_crystallised": true, "strongest_bragg_peak_of_the_cations": 0.546, "barriers_ev": {"electrons": 0.012, "holes": 1.214}, "r2scan_gap_at_one_k_point_ev": 1.894, "largest_force_left_ev_angstrom": 0.09, "structure_from_learned_potential": {"lattice_angstrom": [[9.228, 5.328, 0.0], [-9.228, 5.328, 0.0], [0.0, 0.0, 45.284]], "sites_fractional": [["Si", 0.0074, 0.5087, 0.6085], ["Si", 0.1704, 0.8387, 0.6069], ["Si", 0.0075, 0.0097, 0.608], ["Si", 0.1776, 0.3435, 0.6061], ["Si", 0.3443, 0.6731, 0.6063], ["Si", 0.3387, 0.1726, 0.6057], ["Si", 0.5076, 0.5076, 0.6037], ["Si", 0.6774, 0.8475, 0.6063], ["Si", 0.5062, 0.0054, 0.6041], ["Si", 0.6715, 0.3379, 0.6042], ["Si", 0.8395, 0.6769, 0.606], ["Si", 0.8408, 0.1791, 0.6057], ["C", 0.1731, 0.6733, 0.5933], ["C", 0.3366, 0.0039, 0.5923], ["C", 0.1727, 0.1728, 0.5921], ["C", 0.3413, 0.5071, 0.5907], ["C", 0.5072, 0.84, 0.5912], ["C", 0.5038, 0.3381, 0.591], ["C", 0.6735, 0.676, 0.5914], ["C", 0.8427, 0.0109, 0.5919], ["C", 0.6713, 0.1713, 0.5904], ["C", 0.8407, 0.5082, 0.5922], ["C", 0.0066, 0.8415, 0.5924], ["C", 0.0084, 0.344, 0.5922], ["Si", 0.1671, 0.6674, 0.5506], ["Si", 0.3332, 0.0002, 0.5499], ["Si", 0.167, 0.1674, 0.5502], ["Si", 0.3342, 0.501, 0.5495], ["Si", 0.5013, 0.8342, 0.5497], ["Si", 0.5, 0.3338, 0.5494], ["Si", 0.668, 0.6685, 0.5497], ["Si", 0.8352, 0.0019, 0.5502], ["Si", 0.6676, 0.1671, 0.5493], ["Si", 0.8353, 0.5016, 0.5502], ["Si", 0.0011, 0.8349, 0.5502], ["Si", 0.0013, 0.3355, 0.5503], ["C", 0.1667, 0.5, 0.5358], ["C", 0.3333, 0.8333, 0.5358], ["C", 0.1667, 1.0, 0.5358], ["C", 0.3333, 0.3333, 0.5358], ["C", 0.5, 0.6667, 0.5358], ["C", 0.5, 0.1667, 0.5358], ["C", 0.6667, 0.5, 0.5358], ["C", 0.8333, 0.8333, 0.5358], ["C", 0.6667, 1.0, 0.5358], ["C", 0.8333, 0.3333, 0.5358], ["C", 0.0, 0.6667, 0.5358], ["C", 0.0, 0.1667, 0.5358], ["Si", 0.1667, 0.5, 0.494], ["Si", 0.3333, 0.8333, 0.494], ["Si", 0.1667, 1.0, 0.494], ["Si", 0.3333, 0.3333, 0.494], ["Si", 0.5, 0.6667, 0.494], ["Si", 0.5, 0.1667, 0.494], ["Si", 0.6667, 0.5, 0.494], ["Si", 0.8333, 0.8333, 0.494], ["Si", 0.6667, 1.0, 0.494], ["Si", 0.8333, 0.3333, 0.494], ["Si", 0.0, 0.6667, 0.494], ["Si", 0.0, 0.1667, 0.494], ["C", 0.1667, 0.6667, 0.48], ["C", 0.3333, 0.0, 0.48], ["C", 0.1667, 0.1667, 0.48], ["C", 0.3333, 0.5, 0.48], ["C", 0.5, 0.8333, 0.48], ["C", 0.5, 0.3333, 0.48], ["C", 0.6667, 0.6667, 0.48], ["C", 0.8333, 0.0, 0.48], ["C", 0.6667, 0.1667, 0.48], ["C", 0.8333, 0.5, 0.48], ["C", 0.0, 0.8333, 0.48], ["C", 0.0, 0.3333, 0.48], ["Si", 0.1667, 0.6667, 0.4383], ["Si", 0.3333, 0.0, 0.4383], ["Si", 0.1667, 0.1667, 0.4383], ["Si", 0.3333, 0.5, 0.4383], ["Si", 0.5, 0.8333, 0.4383], ["Si", 0.5, 0.3333, 0.4383], ["Si", 0.6667, 0.6667, 0.4383], ["Si", 0.8333, 0.0, 0.4383], ["Si", 0.6667, 0.1667, 0.4383], ["Si", 0.8333, 0.5, 0.4383], ["Si", 0.0, 0.8333, 0.4383], ["Si", 0.0, 0.3333, 0.4383], ["C", 1.0, 0.5, 0.4246], ["C", 0.1667, 0.8333, 0.4246], ["C", 0.0, 0.0, 0.4246], ["C", 0.1667, 0.3333, 0.4246], ["C", 0.3333, 0.6667, 0.4246], ["C", 0.3333, 0.1667, 0.4246], ["C", 0.5, 0.5, 0.4246], ["C", 0.6667, 0.8333, 0.4246], ["C", 0.5, 1.0, 0.4246], ["C", 0.6667, 0.3333, 0.4246], ["C", 0.8333, 0.6667, 0.4246], ["C", 0.8333, 0.1667, 0.4246], ["Si", 1.0, 0.5, 0.3828], ["Si", 0.1667, 0.8333, 0.3828], ["Si", 0.0, 0.0, 0.3828], ["Si", 0.1667, 0.3333, 0.3828], ["Si", 0.3333, 0.6667, 0.3828], ["Si", 0.3333, 0.1667, 0.3828], ["Si", 0.5, 0.5, 0.3828], ["Si", 0.6667, 0.8333, 0.3828], ["Si", 0.5, 1.0, 0.3828], ["Si", 0.6667, 0.3333, 0.3828], ["Si", 0.8333, 0.6667, 0.3828], ["Si", 0.8333, 0.1667, 0.3828], ["C", 0.1667, 0.6667, 0.3688], ["C", 0.3333, 0.0, 0.3688], ["C", 0.1667, 0.1667, 0.3688], ["C", 0.3333, 0.5, 0.3688], ["C", 0.5, 0.8333, 0.3688], ["C", 0.5, 0.3333, 0.3688], ["C", 0.6667, 0.6667, 0.3688], ["C", 0.8333, 0.0, 0.3688], ["C", 0.6667, 0.1667, 0.3688], ["C", 0.8333, 0.5, 0.3688], ["C", 0.0, 0.8333, 0.3688], ["C", 0.0, 0.3333, 0.3688], ["H", 0.1667, 0.6667, 0.3452], ["H", 0.3333, 0.0, 0.3452], ["H", 0.1667, 0.1667, 0.3452], ["H", 0.3333, 0.5, 0.3452], ["H", 0.5, 0.8333, 0.3452], ["H", 0.5, 0.3333, 0.3452], ["H", 0.6667, 0.6667, 0.3452], ["H", 0.8333, 0.0, 0.3452], ["H", 0.6667, 0.1667, 0.3452], ["H", 0.8333, 0.5, 0.3452], ["H", 0.0, 0.8333, 0.3452], ["H", 0.0, 0.3333, 0.3452], ["Si", 0.9932, 0.498, 0.9988], ["Si", 0.1631, 0.8305, 0.0005], ["Si", 0.9957, 0.9966, 0.0011], ["Si", 0.1599, 0.3336, 0.9992], ["Si", 0.3292, 0.6644, 0.999], ["Si", 0.3273, 0.1624, 0.0006], ["Si", 0.4912, 0.4943, 0.0011], ["Si", 0.6615, 0.8304, 0.0022], ["Si", 0.4983, 0.9997, 0.0004], ["Si", 0.6637, 0.3328, 0.9992], ["Si", 0.8276, 0.6644, 0.999], ["Si", 0.8301, 0.1667, 0.999], ["C", 0.1621, 0.6638, 0.0135], ["C", 0.3291, 0.9978, 0.0144], ["C", 0.1623, 0.1666, 0.0137], ["C", 0.3283, 0.4977, 0.014], ["C", 0.4957, 0.8312, 0.014], ["C", 0.4948, 0.3297, 0.0139], ["C", 0.6607, 0.6616, 0.0136], ["C", 0.8294, 0.9986, 0.0144], ["C", 0.6648, 0.1669, 0.0137], ["C", 0.83, 0.5003, 0.0135], ["C", 0.9951, 0.8295, 0.0139], ["C", 0.9958, 0.3337, 0.0135], ["Si", 0.1657, 0.6659, 0.0553], ["Si", 0.3326, 0.9997, 0.0558], ["Si", 0.1661, 0.167, 0.0556], ["Si", 0.3321, 0.4994, 0.0556], ["Si", 0.4991, 0.833, 0.0557], ["Si", 0.4992, 0.3325, 0.0556], ["Si", 0.6659, 0.6654, 0.0557], ["Si", 0.8328, 0.0004, 0.0558], ["Si", 0.6667, 0.167, 0.0553], ["Si", 0.8333, 0.5002, 0.0553], ["Si", 0.9991, 0.8323, 0.0556], ["Si", 0.9994, 0.3338, 0.0553], ["C", 0.1667, 0.5, 0.0694], ["C", 0.3333, 0.8333, 0.0694], ["C", 0.1667, 1.0, 0.0694], ["C", 0.3333, 0.3333, 0.0694], ["C", 0.5, 0.6667, 0.0694], ["C", 0.5, 0.1667, 0.0694], ["C", 0.6667, 0.5, 0.0694], ["C", 0.8333, 0.8333, 0.0694], ["C", 0.6667, 1.0, 0.0694], ["C", 0.8333, 0.3333, 0.0694], ["C", 0.0, 0.6667, 0.0694], ["C", 0.0, 0.1667, 0.0694], ["Si", 0.1667, 0.5, 0.1112], ["Si", 0.3333, 0.8333, 0.1112], ["Si", 0.1667, 1.0, 0.1112], ["Si", 0.3333, 0.3333, 0.1112], ["Si", 0.5, 0.6667, 0.1112], ["Si", 0.5, 0.1667, 0.1112], ["Si", 0.6667, 0.5, 0.1112], ["Si", 0.8333, 0.8333, 0.1112], ["Si", 0.6667, 1.0, 0.1112], ["Si", 0.8333, 0.3333, 0.1112], ["Si", 0.0, 0.6667, 0.1112], ["Si", 0.0, 0.1667, 0.1112], ["C", 0.1667, 0.6667, 0.1251], ["C", 0.3333, 0.0, 0.1251], ["C", 0.1667, 0.1667, 0.1251], ["C", 0.3333, 0.5, 0.1251], ["C", 0.5, 0.8333, 0.1251], ["C", 0.5, 0.3333, 0.1251], ["C", 0.6667, 0.6667, 0.1251], ["C", 0.8333, 0.0, 0.1251], ["C", 0.6667, 0.1667, 0.1251], ["C", 0.8333, 0.5, 0.1251], ["C", 0.0, 0.8333, 0.1251], ["C", 0.0, 0.3333, 0.1251], ["Si", 0.1667, 0.6667, 0.1668], ["Si", 0.3333, 0.0, 0.1668], ["Si", 0.1667, 0.1667, 0.1668], ["Si", 0.3333, 0.5, 0.1668], ["Si", 0.5, 0.8333, 0.1668], ["Si", 0.5, 0.3333, 0.1668], ["Si", 0.6667, 0.6667, 0.1668], ["Si", 0.8333, 0.0, 0.1668], ["Si", 0.6667, 0.1667, 0.1668], ["Si", 0.8333, 0.5, 0.1668], ["Si", 0.0, 0.8333, 0.1668], ["Si", 0.0, 0.3333, 0.1668], ["C", 1.0, 0.5, 0.1806], ["C", 0.1667, 0.8333, 0.1806], ["C", 0.0, 0.0, 0.1806], ["C", 0.1667, 0.3333, 0.1806], ["C", 0.3333, 0.6667, 0.1806], ["C", 0.3333, 0.1667, 0.1806], ["C", 0.5, 0.5, 0.1806], ["C", 0.6667, 0.8333, 0.1806], ["C", 0.5, 1.0, 0.1806], ["C", 0.6667, 0.3333, 0.1806], ["C", 0.8333, 0.6667, 0.1806], ["C", 0.8333, 0.1667, 0.1806], ["Si", 1.0, 0.5, 0.2224], ["Si", 0.1667, 0.8333, 0.2224], ["Si", 0.0, 0.0, 0.2224], ["Si", 0.1667, 0.3333, 0.2224], ["Si", 0.3333, 0.6667, 0.2224], ["Si", 0.3333, 0.1667, 0.2224], ["Si", 0.5, 0.5, 0.2224], ["Si", 0.6667, 0.8333, 0.2224], ["Si", 0.5, 1.0, 0.2224], ["Si", 0.6667, 0.3333, 0.2224], ["Si", 0.8333, 0.6667, 0.2224], ["Si", 0.8333, 0.1667, 0.2224], ["C", 0.1667, 0.6667, 0.2363], ["C", 0.3333, 0.0, 0.2363], ["C", 0.1667, 0.1667, 0.2363], ["C", 0.3333, 0.5, 0.2363], ["C", 0.5, 0.8333, 0.2363], ["C", 0.5, 0.3333, 0.2363], ["C", 0.6667, 0.6667, 0.2363], ["C", 0.8333, 0.0, 0.2363], ["C", 0.6667, 0.1667, 0.2363], ["C", 0.8333, 0.5, 0.2363], ["C", 0.0, 0.8333, 0.2363], ["C", 0.0, 0.3333, 0.2363], ["H", 0.1667, 0.6667, 0.26], ["H", 0.3333, 0.0, 0.26], ["H", 0.1667, 0.1667, 0.26], ["H", 0.3333, 0.5, 0.26], ["H", 0.5, 0.8333, 0.26], ["H", 0.5, 0.3333, 0.26], ["H", 0.6667, 0.6667, 0.26], ["H", 0.8333, 0.0, 0.26], ["H", 0.6667, 0.1667, 0.26], ["H", 0.8333, 0.5, 0.26], ["H", 0.0, 0.8333, 0.26], ["H", 0.0, 0.3333, 0.26], ["O", 0.5373, 0.6432, 0.8043], ["N", 0.3752, 0.5493, 0.7451], ["N", 0.7183, 0.7243, 0.7438], ["N", 0.1642, 0.8292, 0.9615], ["Al", 0.8631, 0.083, 0.7839], ["Al", 0.3253, 0.5006, 0.9443], ["N", 0.6937, 0.4746, 0.6897], ["N", 0.9837, 0.4962, 0.9591], ["O", 0.3612, 0.3718, 0.7956], ["N", 0.5214, 0.1764, 0.6873], ["N", 0.6689, 0.3347, 0.6416], ["Al", 0.9089, 0.8922, 0.736], ["Al", 0.9281, 0.601, 0.8133], ["N", 0.3236, 0.1595, 0.9611], ["Al", 0.6275, 0.3124, 0.7146], ["Al", 0.7537, 0.2724, 0.8134], ["O", 0.1166, 0.7646, 0.8066], ["Al", 0.2244, 0.8594, 0.7722], ["Al", 0.3116, 0.1486, 0.9023], ["Al", 0.6899, 0.4645, 0.7722], ["N", 0.8398, 0.165, 0.9615], ["N", 0.9334, 0.5864, 0.8538], ["N", 0.1593, 0.6564, 0.906], ["N", 0.0128, 0.0134, 0.647], ["Al", 0.4717, 0.4731, 0.8897], ["Al", 0.3562, 0.0155, 0.6724], ["Al", 0.7067, 0.7268, 0.9384], ["Al", 0.4448, 0.291, 0.8181], ["N", 0.7636, 0.6082, 0.8022], ["N", 0.4869, 0.82, 0.8826], ["N", 0.2153, 0.2159, 0.7424], ["N", 0.5361, 0.6808, 0.6889], ["Al", 0.6336, 0.5906, 0.8323], ["Al", 0.8283, 0.9052, 0.8385], ["N", 0.3361, 0.9951, 0.9074], ["O", 0.5496, 0.3893, 0.7424], ["N", 0.2757, 0.8738, 0.8544], ["Al", 0.8573, 0.6642, 0.879], ["Al", 0.2084, 0.2066, 0.7823], ["Al", 0.658, 0.1642, 0.6607], ["Al", 0.814, 0.1913, 0.8718], ["Al", 0.3153, 0.6507, 0.8874], ["N", 0.0778, 0.9007, 0.7545], ["N", 0.3093, 0.4808, 0.903], ["N", 0.3781, 0.0251, 0.7524], ["N", 0.695, 0.1057, 0.7921], ["N", 0.1378, 0.1463, 0.9064], ["N", 0.3566, 0.6748, 0.6438], ["O", 0.2007, 0.5322, 0.6913], ["Al", 0.6221, 0.3388, 0.8814], ["O", 0.9021, 0.4336, 0.7935], ["Al", 0.3842, 0.8762, 0.728], ["Al", 0.6638, 0.682, 0.6594], ["Al", 0.2315, 0.0537, 0.7317], ["N", 0.8412, 0.1934, 0.6438], ["O", 0.4731, 0.4805, 0.9632], ["Al", 0.7654, 0.6156, 0.7172], ["N", 0.2604, 0.1184, 0.8156], ["N", 0.3618, 0.3534, 0.6876], ["Al", 0.9744, 0.3267, 0.942], ["O", 0.3958, 0.8312, 0.8007], ["Al", 0.9764, 0.9668, 0.8914], ["Al", 0.3403, 0.991, 0.9477], ["Al", 0.3682, 0.5369, 0.7861], ["N", 0.5299, 0.4172, 0.8531], ["O", 0.1657, 0.8396, 0.6454], ["Al", 0.495, 0.3277, 0.948], ["Al", 0.0857, 0.3749, 0.823], ["Al", 0.8251, 0.9996, 0.9487], ["O", 0.9018, 0.3039, 0.8397], ["Al", 0.0267, 0.5173, 0.878], ["O", 0.775, 0.4963, 0.9038], ["O", 0.5091, 0.0096, 0.6412], ["N", 0.8046, 0.9007, 0.9153], ["Al", 0.7143, 0.0548, 0.7271], ["Al", 0.6584, 0.8225, 0.8862], ["Al", 0.0066, 0.85, 0.6647], ["Al", 0.169, 0.9317, 0.8323], ["N", 0.8582, 0.5496, 0.7449], ["O", 0.1543, 0.3016, 0.8527], ["Al", 0.547, 0.7138, 0.7287], ["N", 0.0086, 0.5158, 0.6493], ["N", 0.5534, 0.8844, 0.7447], ["Al", 0.7141, 0.7314, 0.7837], ["Al", 0.8926, 0.3988, 0.7521], ["Al", 0.3551, 0.5109, 0.6677], ["Al", 0.0275, 0.7258, 0.7336], ["N", 0.3575, 0.8493, 0.6878], ["O", 0.1896, 0.5698, 0.8551], ["O", 0.3445, 0.173, 0.6428], ["N", 0.9705, 0.3267, 0.8993], ["N", 0.0036, 0.8136, 0.9038], ["Al", 0.8202, 0.505, 0.6578], ["Al", 0.0271, 0.3435, 0.6617], ["Al", 0.21, 0.5549, 0.7308], ["O", 0.6913, 0.0261, 0.6879], ["Al", 0.1513, 0.161, 0.9481], ["N", 0.9349, 0.7836, 0.7034], ["Al", 0.1631, 0.6597, 0.9461], ["N", 0.9959, 0.9926, 0.9626], ["N", 0.6304, 0.174, 0.8716], ["Al", 0.8542, 0.045, 0.6634], ["N", 0.8273, 0.6714, 0.9593], ["N", 0.0158, 0.1965, 0.6883], ["N", 0.6868, 0.8582, 0.6444], ["O", 0.5887, 0.6309, 0.9106], ["N", 0.4749, 0.3187, 0.9081], ["N", 0.1905, 0.3537, 0.6436], ["Al", 0.3818, 0.3841, 0.7276], ["Al", 0.5107, 0.3324, 0.6663], ["Al", 0.178, 0.8262, 0.891], ["N", 0.0457, 0.2032, 0.8007], ["O", 0.8018, 0.0187, 0.865], ["N", 0.7177, 0.2359, 0.7386], ["Al", 0.14, 0.3157, 0.891], ["N", 0.0205, 0.9649, 0.8499], ["N", 0.7344, 0.7317, 0.8603], ["N", 0.5984, 0.296, 0.7974], ["Al", 0.114, 0.144, 0.8331], ["O", 0.5183, 0.5138, 0.641], ["Al", 0.2112, 0.6772, 0.6659], ["O", 0.2179, 0.5376, 0.8037], ["Al", 0.5679, 0.1512, 0.7685], ["N", 0.8823, 0.0561, 0.7434], ["Al", 0.0449, 0.2181, 0.7275], ["Al", 0.8136, 0.497, 0.9433], ["Al", 0.0018, 0.8309, 0.9449], ["Al", 0.1823, 0.1964, 0.6685], ["N", 0.6607, 0.3502, 0.9622], ["O", 0.2105, 0.0303, 0.6918], ["Al", 0.2573, 0.718, 0.826], ["O", 0.6751, 0.8331, 0.9657], ["N", 0.317, 0.6495, 0.9618], ["O", 0.4875, 0.9984, 0.965], ["Al", 0.5779, 0.9059, 0.7882], ["Al", 0.5149, 0.8297, 0.6674], ["N", 0.1565, 0.3316, 0.9596], ["O", 0.0474, 0.3858, 0.7415], ["N", 0.7617, 0.9021, 0.8012], ["N", 0.8392, 0.683, 0.6449], ["Al", 0.4621, 0.9799, 0.876], ["N", 0.1972, 0.7181, 0.7428]]}, "structure_after_r2scan": {"lattice_angstrom": [[9.228, 5.328, 0.0], [-9.228, 5.328, 0.0], [0.0, 0.0, 45.284]], "sites_fractional": [["Si", 0.0057, 0.5056, 0.6081], ["Si", 0.1695, 0.8369, 0.6064], ["Si", 0.0054, 0.0056, 0.6075], ["Si", 0.1752, 0.3399, 0.6057], ["Si", 0.3424, 0.6697, 0.6062], ["Si", 0.3366, 0.1705, 0.6052], ["Si", 0.5053, 0.5042, 0.6034], ["Si", 0.6748, 0.8435, 0.6058], ["Si", 0.5033, 0.0019, 0.6037], ["Si", 0.6687, 0.3342, 0.6038], ["Si", 0.8374, 0.6732, 0.6057], ["Si", 0.838, 0.1752, 0.6053], ["C", 0.1719, 0.671, 0.5933], ["C", 0.3353, 0.0023, 0.5921], ["C", 0.1704, 0.1698, 0.5919], ["C", 0.3392, 0.5041, 0.5906], ["C", 0.5049, 0.837, 0.5911], ["C", 0.5021, 0.3358, 0.5907], ["C", 0.6715, 0.6728, 0.5913], ["C", 0.8406, 0.0077, 0.5918], ["C", 0.6691, 0.1682, 0.5902], ["C", 0.8387, 0.505, 0.5921], ["C", 0.0047, 0.8382, 0.5923], ["C", 0.0061, 0.3407, 0.5921], ["Si", 0.167, 0.6669, 0.5505], ["Si", 0.333, 0.9999, 0.5498], ["Si", 0.1667, 0.1669, 0.5501], ["Si", 0.3341, 0.5006, 0.5495], ["Si", 0.501, 0.8336, 0.5497], ["Si", 0.4997, 0.3335, 0.5493], ["Si", 0.6676, 0.668, 0.5497], ["Si", 0.8349, 0.0015, 0.5501], ["Si", 0.6672, 0.1665, 0.5492], ["Si", 0.835, 0.5011, 0.5501], ["Si", 0.0008, 0.8343, 0.5501], ["Si", 0.001, 0.335, 0.5502], ["C", 0.1667, 0.5, 0.5358], ["C", 0.3333, 0.8333, 0.5358], ["C", 0.1667, 1.0, 0.5358], ["C", 0.3333, 0.3333, 0.5358], ["C", 0.5, 0.6667, 0.5358], ["C", 0.5, 0.1667, 0.5358], ["C", 0.6667, 0.5, 0.5358], ["C", 0.8333, 0.8333, 0.5358], ["C", 0.6667, 1.0, 0.5358], ["C", 0.8333, 0.3333, 0.5358], ["C", 0.0, 0.6667, 0.5358], ["C", 0.0, 0.1667, 0.5358], ["Si", 0.1667, 0.5, 0.494], ["Si", 0.3333, 0.8333, 0.494], ["Si", 0.1667, 1.0, 0.494], ["Si", 0.3333, 0.3333, 0.494], ["Si", 0.5, 0.6667, 0.494], ["Si", 0.5, 0.1667, 0.494], ["Si", 0.6667, 0.5, 0.494], ["Si", 0.8333, 0.8333, 0.494], ["Si", 0.6667, 1.0, 0.494], ["Si", 0.8333, 0.3333, 0.494], ["Si", 0.0, 0.6667, 0.494], ["Si", 0.0, 0.1667, 0.494], ["C", 0.1667, 0.6667, 0.48], ["C", 0.3333, 0.0, 0.48], ["C", 0.1667, 0.1667, 0.48], ["C", 0.3333, 0.5, 0.48], ["C", 0.5, 0.8333, 0.48], ["C", 0.5, 0.3333, 0.48], ["C", 0.6667, 0.6667, 0.48], ["C", 0.8333, 0.0, 0.48], ["C", 0.6667, 0.1667, 0.48], ["C", 0.8333, 0.5, 0.48], ["C", 0.0, 0.8333, 0.48], ["C", 0.0, 0.3333, 0.48], ["Si", 0.1667, 0.6667, 0.4383], ["Si", 0.3333, 0.0, 0.4383], ["Si", 0.1667, 0.1667, 0.4383], ["Si", 0.3333, 0.5, 0.4383], ["Si", 0.5, 0.8333, 0.4383], ["Si", 0.5, 0.3333, 0.4383], ["Si", 0.6667, 0.6667, 0.4383], ["Si", 0.8333, 0.0, 0.4383], ["Si", 0.6667, 0.1667, 0.4383], ["Si", 0.8333, 0.5, 0.4383], ["Si", 0.0, 0.8333, 0.4383], ["Si", 0.0, 0.3333, 0.4383], ["C", 1.0, 0.5, 0.4246], ["C", 0.1667, 0.8333, 0.4246], ["C", 0.0, 0.0, 0.4246], ["C", 0.1667, 0.3333, 0.4246], ["C", 0.3333, 0.6667, 0.4246], ["C", 0.3333, 0.1667, 0.4246], ["C", 0.5, 0.5, 0.4246], ["C", 0.6667, 0.8333, 0.4246], ["C", 0.5, 1.0, 0.4246], ["C", 0.6667, 0.3333, 0.4246], ["C", 0.8333, 0.6667, 0.4246], ["C", 0.8333, 0.1667, 0.4246], ["Si", 1.0, 0.5, 0.3828], ["Si", 0.1667, 0.8333, 0.3828], ["Si", 0.0, 0.0, 0.3828], ["Si", 0.1667, 0.3333, 0.3828], ["Si", 0.3333, 0.6667, 0.3828], ["Si", 0.3333, 0.1667, 0.3828], ["Si", 0.5, 0.5, 0.3828], ["Si", 0.6667, 0.8333, 0.3828], ["Si", 0.5, 1.0, 0.3828], ["Si", 0.6667, 0.3333, 0.3828], ["Si", 0.8333, 0.6667, 0.3828], ["Si", 0.8333, 0.1667, 0.3828], ["C", 0.1667, 0.6667, 0.3688], ["C", 0.3333, 0.0, 0.3688], ["C", 0.1667, 0.1667, 0.3688], ["C", 0.3333, 0.5, 0.3688], ["C", 0.5, 0.8333, 0.3688], ["C", 0.5, 0.3333, 0.3688], ["C", 0.6667, 0.6667, 0.3688], ["C", 0.8333, 0.0, 0.3688], ["C", 0.6667, 0.1667, 0.3688], ["C", 0.8333, 0.5, 0.3688], ["C", 0.0, 0.8333, 0.3688], ["C", 0.0, 0.3333, 0.3688], ["H", 0.1667, 0.6667, 0.3452], ["H", 0.3333, 0.0, 0.3452], ["H", 0.1667, 0.1667, 0.3452], ["H", 0.3333, 0.5, 0.3452], ["H", 0.5, 0.8333, 0.3452], ["H", 0.5, 0.3333, 0.3452], ["H", 0.6667, 0.6667, 0.3452], ["H", 0.8333, 0.0, 0.3452], ["H", 0.6667, 0.1667, 0.3452], ["H", 0.8333, 0.5, 0.3452], ["H", 0.0, 0.8333, 0.3452], ["H", 0.0, 0.3333, 0.3452], ["Si", 0.9917, 0.4941, 0.9986], ["Si", 0.1621, 0.8271, 0.0002], ["Si", 0.9947, 0.9932, 0.0007], ["Si", 0.159, 0.3301, 0.9988], ["Si", 0.3287, 0.6613, 0.9985], ["Si", 0.3264, 0.1591, 0.0004], ["Si", 0.4906, 0.4915, 0.001], ["Si", 0.6604, 0.8276, 0.0019], ["Si", 0.4977, 0.9967, 0.0001], ["Si", 0.6626, 0.3295, 0.999], ["Si", 0.8266, 0.6613, 0.9989], ["Si", 0.8285, 0.1625, 0.9983], ["C", 0.1615, 0.6608, 0.0132], ["C", 0.3285, 0.9949, 0.0141], ["C", 0.1614, 0.1636, 0.0134], ["C", 0.3275, 0.4948, 0.0137], ["C", 0.4951, 0.8286, 0.0137], ["C", 0.4939, 0.3271, 0.0137], ["C", 0.6598, 0.6591, 0.0134], ["C", 0.8287, 0.9956, 0.014], ["C", 0.664, 0.1639, 0.0134], ["C", 0.8291, 0.4973, 0.0134], ["C", 0.9946, 0.827, 0.0137], ["C", 0.9948, 0.3303, 0.0131], ["Si", 0.1656, 0.6653, 0.0552], ["Si", 0.3325, 0.9992, 0.0557], ["Si", 0.1659, 0.1666, 0.0555], ["Si", 0.3319, 0.499, 0.0555], ["Si", 0.4989, 0.8325, 0.0555], ["Si", 0.4988, 0.3319, 0.0556], ["Si", 0.6656, 0.6649, 0.0557], ["Si", 0.8326, 0.9999, 0.0556], ["Si", 0.6667, 0.1664, 0.0552], ["Si", 0.8331, 0.4998, 0.0552], ["Si", 0.9989, 0.8317, 0.0556], ["Si", 0.9991, 0.3331, 0.0551], ["C", 0.1667, 0.5, 0.0694], ["C", 0.3333, 0.8333, 0.0694], ["C", 0.1667, 1.0, 0.0694], ["C", 0.3333, 0.3333, 0.0694], ["C", 0.5, 0.6667, 0.0694], ["C", 0.5, 0.1667, 0.0694], ["C", 0.6667, 0.5, 0.0694], ["C", 0.8333, 0.8333, 0.0694], ["C", 0.6667, 1.0, 0.0694], ["C", 0.8333, 0.3333, 0.0694], ["C", 0.0, 0.6667, 0.0694], ["C", 0.0, 0.1667, 0.0694], ["Si", 0.1667, 0.5, 0.1112], ["Si", 0.3333, 0.8333, 0.1112], ["Si", 0.1667, 1.0, 0.1112], ["Si", 0.3333, 0.3333, 0.1112], ["Si", 0.5, 0.6667, 0.1112], ["Si", 0.5, 0.1667, 0.1112], ["Si", 0.6667, 0.5, 0.1112], ["Si", 0.8333, 0.8333, 0.1112], ["Si", 0.6667, 1.0, 0.1112], ["Si", 0.8333, 0.3333, 0.1112], ["Si", 0.0, 0.6667, 0.1112], ["Si", 0.0, 0.1667, 0.1112], ["C", 0.1667, 0.6667, 0.1251], ["C", 0.3333, 0.0, 0.1251], ["C", 0.1667, 0.1667, 0.1251], ["C", 0.3333, 0.5, 0.1251], ["C", 0.5, 0.8333, 0.1251], ["C", 0.5, 0.3333, 0.1251], ["C", 0.6667, 0.6667, 0.1251], ["C", 0.8333, 0.0, 0.1251], ["C", 0.6667, 0.1667, 0.1251], ["C", 0.8333, 0.5, 0.1251], ["C", 0.0, 0.8333, 0.1251], ["C", 0.0, 0.3333, 0.1251], ["Si", 0.1667, 0.6667, 0.1668], ["Si", 0.3333, 0.0, 0.1668], ["Si", 0.1667, 0.1667, 0.1668], ["Si", 0.3333, 0.5, 0.1668], ["Si", 0.5, 0.8333, 0.1668], ["Si", 0.5, 0.3333, 0.1668], ["Si", 0.6667, 0.6667, 0.1668], ["Si", 0.8333, 0.0, 0.1668], ["Si", 0.6667, 0.1667, 0.1668], ["Si", 0.8333, 0.5, 0.1668], ["Si", 0.0, 0.8333, 0.1668], ["Si", 0.0, 0.3333, 0.1668], ["C", 1.0, 0.5, 0.1806], ["C", 0.1667, 0.8333, 0.1806], ["C", 0.0, 0.0, 0.1806], ["C", 0.1667, 0.3333, 0.1806], ["C", 0.3333, 0.6667, 0.1806], ["C", 0.3333, 0.1667, 0.1806], ["C", 0.5, 0.5, 0.1806], ["C", 0.6667, 0.8333, 0.1806], ["C", 0.5, 1.0, 0.1806], ["C", 0.6667, 0.3333, 0.1806], ["C", 0.8333, 0.6667, 0.1806], ["C", 0.8333, 0.1667, 0.1806], ["Si", 1.0, 0.5, 0.2224], ["Si", 0.1667, 0.8333, 0.2224], ["Si", 0.0, 0.0, 0.2224], ["Si", 0.1667, 0.3333, 0.2224], ["Si", 0.3333, 0.6667, 0.2224], ["Si", 0.3333, 0.1667, 0.2224], ["Si", 0.5, 0.5, 0.2224], ["Si", 0.6667, 0.8333, 0.2224], ["Si", 0.5, 1.0, 0.2224], ["Si", 0.6667, 0.3333, 0.2224], ["Si", 0.8333, 0.6667, 0.2224], ["Si", 0.8333, 0.1667, 0.2224], ["C", 0.1667, 0.6667, 0.2363], ["C", 0.3333, 0.0, 0.2363], ["C", 0.1667, 0.1667, 0.2363], ["C", 0.3333, 0.5, 0.2363], ["C", 0.5, 0.8333, 0.2363], ["C", 0.5, 0.3333, 0.2363], ["C", 0.6667, 0.6667, 0.2363], ["C", 0.8333, 0.0, 0.2363], ["C", 0.6667, 0.1667, 0.2363], ["C", 0.8333, 0.5, 0.2363], ["C", 0.0, 0.8333, 0.2363], ["C", 0.0, 0.3333, 0.2363], ["H", 0.1667, 0.6667, 0.26], ["H", 0.3333, 0.0, 0.26], ["H", 0.1667, 0.1667, 0.26], ["H", 0.3333, 0.5, 0.26], ["H", 0.5, 0.8333, 0.26], ["H", 0.5, 0.3333, 0.26], ["H", 0.6667, 0.6667, 0.26], ["H", 0.8333, 0.0, 0.26], ["H", 0.6667, 0.1667, 0.26], ["H", 0.8333, 0.5, 0.26], ["H", 0.0, 0.8333, 0.26], ["H", 0.0, 0.3333, 0.26], ["O", 0.5375, 0.6244, 0.804], ["N", 0.3721, 0.536, 0.745], ["N", 0.7143, 0.7095, 0.7437], ["N", 0.1625, 0.8241, 0.9611], ["Al", 0.861, 0.0674, 0.7832], ["Al", 0.324, 0.4944, 0.9442], ["N", 0.6905, 0.4623, 0.6895], ["N", 0.9823, 0.4908, 0.9587], ["O", 0.359, 0.3565, 0.7951], ["N", 0.5151, 0.1656, 0.6866], ["N", 0.6644, 0.328, 0.6411], ["Al", 0.9038, 0.8771, 0.7357], ["Al", 0.9276, 0.5865, 0.8132], ["N", 0.3216, 0.1537, 0.9607], ["Al", 0.6231, 0.2992, 0.714], ["Al", 0.751, 0.257, 0.8127], ["O", 0.1178, 0.7524, 0.8063], ["Al", 0.2128, 0.8459, 0.7712], ["Al", 0.3102, 0.1395, 0.9021], ["Al", 0.6876, 0.4496, 0.7717], ["N", 0.839, 0.1585, 0.9607], ["N", 0.9318, 0.5736, 0.8537], ["N", 0.1586, 0.6476, 0.906], ["N", 0.01, 0.0083, 0.6465], ["Al", 0.4717, 0.463, 0.8895], ["Al", 0.3505, 0.0015, 0.6718], ["Al", 0.7038, 0.7184, 0.9388], ["Al", 0.4428, 0.2758, 0.8177], ["N", 0.7644, 0.5939, 0.8017], ["N", 0.4878, 0.8092, 0.8824], ["N", 0.2115, 0.2015, 0.7416], ["N", 0.5356, 0.6725, 0.6886], ["Al", 0.6342, 0.5754, 0.8321], ["Al", 0.8266, 0.892, 0.8382], ["N", 0.3347, 0.9865, 0.9073], ["O", 0.5462, 0.3756, 0.742], ["N", 0.2764, 0.8635, 0.8545], ["Al", 0.8565, 0.6528, 0.879], ["Al", 0.207, 0.1924, 0.7817], ["Al", 0.6538, 0.158, 0.6601], ["Al", 0.8136, 0.1796, 0.8715], ["Al", 0.3156, 0.6422, 0.8879], ["N", 0.0724, 0.8856, 0.7537], ["N", 0.309, 0.4709, 0.9027], ["N", 0.3727, 0.0094, 0.7523], ["N", 0.6944, 0.0919, 0.7909], ["N", 0.1365, 0.1371, 0.9059], ["N", 0.3553, 0.6679, 0.6437], ["O", 0.198, 0.5223, 0.6915], ["Al", 0.6221, 0.3271, 0.8818], ["O", 0.8987, 0.4194, 0.793], ["Al", 0.3801, 0.8616, 0.7281], ["Al", 0.6628, 0.6773, 0.6589], ["Al", 0.2272, 0.0394, 0.7309], ["N", 0.8365, 0.1867, 0.6435], ["O", 0.4718, 0.475, 0.9629], ["Al", 0.7615, 0.6018, 0.7169], ["N", 0.2585, 0.1032, 0.8149], ["N", 0.3578, 0.3447, 0.6873], ["Al", 0.9745, 0.3214, 0.9418], ["O", 0.4029, 0.8098, 0.8023], ["Al", 0.9733, 0.9568, 0.8909], ["Al", 0.3387, 0.9855, 0.9477], ["Al", 0.3664, 0.523, 0.7864], ["N", 0.5281, 0.4025, 0.8529], ["O", 0.1673, 0.8406, 0.6447], ["Al", 0.493, 0.3211, 0.948], ["Al", 0.0797, 0.3555, 0.8219], ["Al", 0.8239, 0.9924, 0.9483], ["O", 0.8978, 0.2868, 0.8387], ["Al", 0.0284, 0.5083, 0.8779], ["O", 0.7733, 0.4861, 0.9039], ["O", 0.5039, 0.003, 0.6408], ["N", 0.8037, 0.8907, 0.9152], ["Al", 0.7103, 0.0408, 0.7266], ["Al", 0.6558, 0.8061, 0.8866], ["Al", 0.0075, 0.8464, 0.6647], ["Al", 0.1685, 0.9183, 0.8323], ["N", 0.855, 0.5351, 0.7441], ["O", 0.151, 0.2877, 0.852], ["Al", 0.5439, 0.7008, 0.7286], ["N", 0.007, 0.5107, 0.6491], ["N", 0.5505, 0.8711, 0.7444], ["Al", 0.7123, 0.7159, 0.7836], ["Al", 0.8887, 0.3842, 0.7518], ["Al", 0.3541, 0.5038, 0.6673], ["Al", 0.0224, 0.7102, 0.7327], ["N", 0.3535, 0.838, 0.6878], ["O", 0.1934, 0.5633, 0.8555], ["O", 0.3399, 0.1717, 0.6422], ["N", 0.971, 0.3185, 0.8987], ["N", 0.0023, 0.8044, 0.9034], ["Al", 0.8161, 0.4981, 0.6576], ["Al", 0.0233, 0.3366, 0.6617], ["Al", 0.2058, 0.5406, 0.731], ["O", 0.6849, 0.0136, 0.6874], ["Al", 0.1499, 0.1551, 0.9478], ["N", 0.9299, 0.7703, 0.7029], ["Al", 0.1616, 0.6543, 0.9461], ["N", 0.9946, 0.9874, 0.9621], ["N", 0.6296, 0.1624, 0.8714], ["Al", 0.8501, 0.0374, 0.6629], ["N", 0.8265, 0.6656, 0.9591], ["N", 0.0105, 0.1881, 0.6878], ["N", 0.6839, 0.8524, 0.6439], ["O", 0.59, 0.6225, 0.9102], ["N", 0.4733, 0.3087, 0.908], ["N", 0.1864, 0.3484, 0.6432], ["Al", 0.3785, 0.3714, 0.7274], ["Al", 0.5059, 0.3237, 0.6658], ["Al", 0.1772, 0.8174, 0.891], ["N", 0.0435, 0.1859, 0.7999], ["O", 0.8072, 0.0095, 0.8647], ["N", 0.7136, 0.222, 0.7377], ["Al", 0.1394, 0.3063, 0.8904], ["N", 0.0191, 0.9501, 0.8493], ["N", 0.7331, 0.7186, 0.8599], ["N", 0.5962, 0.2809, 0.7968], ["Al", 0.1125, 0.1295, 0.8327], ["O", 0.5159, 0.5086, 0.6408], ["Al", 0.2098, 0.666, 0.6663], ["O", 0.2131, 0.5181, 0.8036], ["Al", 0.565, 0.1355, 0.768], ["N", 0.8784, 0.041, 0.7425], ["Al", 0.041, 0.2043, 0.7269], ["Al", 0.8121, 0.4908, 0.9434], ["Al", 0.9995, 0.825, 0.9445], ["Al", 0.1794, 0.1908, 0.6672], ["N", 0.6591, 0.3448, 0.9619], ["O", 0.2041, 0.0142, 0.6914], ["Al", 0.2597, 0.7071, 0.8267], ["O", 0.6734, 0.8275, 0.9653], ["N", 0.3155, 0.6439, 0.9611], ["O", 0.4864, 0.994, 0.9646], ["Al", 0.5787, 0.8915, 0.7882], ["Al", 0.5147, 0.824, 0.6676], ["N", 0.1556, 0.3262, 0.9591], ["O", 0.0433, 0.3714, 0.7413], ["N", 0.7595, 0.8871, 0.8008], ["N", 0.8366, 0.6774, 0.6446], ["Al", 0.4622, 0.9687, 0.8764], ["N", 0.1926, 0.7044, 0.7423]]}, "definitions": "The barrier for holes is the channel's valence edge less the insulator's, and that for electrons is the insulator's conduction edge less the channel's. By our own rule, the glass's valence edge passes over one filled level for every 20 anions, which in oxides usually puts it 0.2 to 0.7 eV under the highest, and with nitrogen can put it further. Its conduction edge passes over up to as many empty levels that are spread over fewer than ten atoms.", "run_times": ["r²SCAN and HSE06 on the channel's crystal (8 atoms): 8 s on 16 vCPUs (Intel Xeon).", "melt, quench and vibrations of the glass with PET-MAD, 6 runs (135 atoms): 2,981 to 3,969 s each on 4 vCPUs (AMD EPYC).", "r²SCAN relaxation of the glass in the DFT code, 6 runs (135 atoms): 101 to 313 s each on 16 vCPUs (AMD EPYC, Intel Xeon).", "levels of the glass in the DFT code, once with HSE06 and twice with dielectric-dependent PBE0, 6 runs (135 atoms): 125 to 267 s each on 16 vCPUs (AMD EPYC).", "melt and quench of the insulator on the channel with PET-MAD, 10 runs (310 atoms): 708 to 1,739 s each on 16 vCPUs (AMD EPYC, Intel Xeon).", "r²SCAN relaxation of the stack in the DFT code, 10 runs (406 atoms): 131 to 366 s each on 16 vCPUs (AMD EPYC, Intel Xeon)."]}